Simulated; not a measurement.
{"formula": "Ba2CoCl6", "space_group": "P2_1/c", "property": "refractive index and optical absorption", "method": {"name": "r²SCAN+U+rVV10 by independent particles, moved to HSE06's gap, without excitons, local fields, phonons or spin–orbit coupling", "program": "dft", "known_error": "We have no test on magnets, and in our tests on 54 other crystals with direct gaps over 1.2 eV, it missed the refractive index measured below the gap by 3% on average."}, "notes": ["In a magnet one shift for all transitions is crude, and those within an ion's own shell, which colour many such crystals, are missing.", "The onsets share the error of HSE06's gap. In our tests on 44 magnetic insulators of 3d metals, HSE06 missed the measured gap, mostly an edge of absorption, by 0.7 eV on average, and was usually too wide.", "Coordinates of k are in the reciprocal axes of the conventional cell.", "The remaining notes are on the crystal's structure and ground state.", "In our tests on five chlorides and bromides, the gap in r²SCAN with a U was up to 1.5 eV too narrow.", "r²SCAN+U+rVV10 can choose the wrong magnetic order, or give one to a crystal that really has none."], "caution": "The crystal's structure or ground state is in some doubt; see the notes after the results.", "values": {"refractive_index_at_long_wavelengths": 1.81, "electronic_permittivity": 3.28, "refractive_index_at_589_nm": 1.84, "refractive_index_at_589_nm_by_polarisation": {"at 22° from c": 1.83, "at 57° from a": 1.84, "along b": 1.84}, "birefringence_at_long_wavelengths": 0.01, "birefringence_at_589_nm": 0.011, "abbe_number": 42, "onset_of_direct_absorption_at_1_per_μm_eV": 4.47, "onset_above_band_gap_eV": 0.19, "onset_of_direct_absorption_at_10_per_μm_eV": 5.94, "direct_absorption_at_589_nm_per_μm": 0, "efficiency_of_an_ideal_solar_cell_0.5_μm_thick_by_direct_absorption_percent": 0.0}, "structure": {"cell": {"a": 9.058, "b": 8.08, "c": 15.588, "beta": 125.18}, "sites": [["Ba", "4e", 0.0257, 0.2204, 0.4055], ["Ba", "4e", 0.4332, 0.1061, 0.2961], ["Co", "4e", 0.2996, 0.6425, 0.4317], ["Cl", "4e", 0.0102, 0.0783, 0.2055], ["Cl", "4e", 0.2113, 0.1032, 0.6357], ["Cl", "4e", 0.249, 0.5679, 0.5701], ["Cl", "4e", 0.286, 0.5735, 0.961], ["Cl", "4e", 0.3634, 0.7304, 0.3034], ["Cl", "4e", 0.3695, 0.149, 0.9253]], "relaxed_in": "r²SCAN+U+rVV10 (U = 2.3 eV on Co)", "starting_structure": "a measured one from the Crystallography Open Database"}, "ground_state": {"method": "r²SCAN+U+rVV10", "program": "dft", "energy_above_hull_meV_per_atom": 8, "magnetic_order": "antiferromagnetic", "kind_of_order_is_decided_in_this_method": false}, "notes_on_the_results": {"notes": ["Every transition is moved up by 1.07 eV, which makes the least direct gap 4.31 eV, as in HSE06. The band gap in HSE06 is 4.28 eV, and without phonons nothing is absorbed between the two.", "The transition across r²SCAN+U+rVV10's least direct gap, at the zone-boundary point k = (0.5, 0.5, 0), is forbidden or nearly so: its Kane energy 2|p|²/m is under 0.01 eV. No transition at that point up to 3.0 eV higher has a mean Kane energy of 1 eV.", "Some polarisation reaches 1 per μm at 4.45 eV, and each has done so by 4.55 eV. But they don't all reach it at once until 4.73 eV.", "Up to 11 eV, the mean ε₂, smoothed by 0.1 eV, has peaks of 0.67 at 6.0 eV and 5.8 at 8.9 eV.", "The remaining notes are on the crystal's structure and ground state.", "The magnetic order is undecided, since the lowest states are too close to rank with confidence."]}, "run_times": {"this_property": ["HSE06 single point with band energies (36 atoms, 4 k-points, bands at 4 k-points, spin-polarised): 66 s on 32 vCPUs (AMD EPYC).", "r²SCAN+U+rVV10 single point with independent-particle optics (36 atoms, 48 k-points, 386 bands, k·p interpolation between the k-points, spin-polarised): 5.9 min on 16 vCPUs (AMD EPYC).", "r²SCAN+U+rVV10 single point with independent-particle optics (36 atoms, 48 k-points, 1 k-point for the optics, 133 empty bands, spin-polarised): 8.1 min on 16 vCPUs (AMD EPYC).", "Together these used 4.3 vCPU-hours."]}}